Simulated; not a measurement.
{"formula": "CaLa2MoO6", "space_group": "P2_1/c", "property": "effective masses", "method": {"name": "r²SCAN+U without spin–orbit coupling or phonons, as the bare bands' conductivity masses, averaged over each edge's carriers at 300 K", "program": "The DFT code and BoltzTraP2 26.3.1"}, "notes": ["A carrier's mass is the harmonic mean over directions.", "The distance to the next band is the least at one k-point, among the states within 0.1 eV of the edge.", "The moments are held in their order, which a real crystal may have lost at 300 K. Another order, even of nearly the same energy, can halve or double a heavy mass.", "Values are capped at 50 mₑ. A heavier mass is only rough, and the interpolation's noise can make it far too light.", "These masses can depend strongly on the U, and with the same U two codes differed by a quarter in one of our tests. Real carriers in such a crystal may hop as small polarons, which are left out.", "The remaining notes are on the crystal's structure and ground state.", "The gap in r²SCAN+U may be too narrow, but a U on Mo or W can also open a gap in a crystal that is really a metal.", "r²SCAN+U can choose the wrong magnetic order, or give one to a crystal that really has none."], "caution": "Some of these results are doubtful; see the notes after them.", "values": {"electron_mass_mₑ": 21, "electron_masses_by_direction_mₑ": {"at 2° from the normal to the ab plane": 9.6, "at 2° from a": 34, "along b": "over 50"}, "electron_density_of_states_mass_mₑ": 16, "effective_density_of_conduction_states_at_300_K_per_cm3": 1.6e+21, "distance_to_the_next_conduction_band_of_its_spin_eV": 0.0, "hole_mass_mₑ": 8.4, "hole_masses_by_direction_mₑ": {"at 20° from a": 3.9, "at 20° from the normal to the ab plane": 16, "along b": 26}, "hole_density_of_states_mass_mₑ": 8.6, "effective_density_of_valence_states_at_300_K_per_cm3": 6.3e+20, "distance_to_the_next_valence_band_of_its_spin_eV": 0.0}, "structure": {"cell": {"a": 5.756, "b": 5.966, "c": 10.032, "beta": 125.34}, "sites": [["Ca", "2a", 0, 0, 0], ["La", "4e", 0.2649, 0.0548, 0.7468], ["Mo", "2d", 0.5, 0, 0.5], ["O", "4e", 0.1531, 0.044, 0.2675], ["O", "4e", 0.2628, 0.6866, 0.0585], ["O", "4e", 0.386, 0.2179, 0.0636]], "relaxed_in": "r²SCAN+U (U = 2.7 eV on Mo)", "starting_structure": "a calculated one from the Alexandria database"}, "ground_state": {"method": "r²SCAN+U", "program": "dft", "energy_above_hull_meV_per_atom": 1, "magnetic_order": "antiferromagnetic"}, "notes_on_the_results": {"notes": ["Electrons: 9.60 mₑ at 2° from the normal to the ab plane, 33.7 at 2° from a and 130 along b, with a harmonic mean of 21.2. Their density-of-states mass, with all bands and valleys, is 16.3 mₑ. At the edge's own wavevector, the next band of its spin lies 0.06 eV higher. Among the states within 0.1 eV of the edge, that vertical distance falls to zero.", "The magnetic cell is twice as large as the crystal's primitive cell. That folds the bands, so the next band can be the same one, brought from another wavevector."], "on_the_method": {"known_error": "We have no test on magnets or on bands as narrow as its electrons' and holes', whose masses depend strongly on the functional and the U, and whose real carriers often hop as small polarons."}}, "run_times": {"this_property": ["r²SCAN+U single point with band energies, 6 runs (40 atoms, 80 k-points, spin-polarised): from 1.7 min (bands at 2 k-points) to 9.3 min (bands at 320 k-points) on 16 vCPUs, summing to 30 min.", "BoltzTraP2, band interpolation and Boltzmann transport (40 atoms, 12 bands, 273 irreducible k-points): 5 s on 4 vCPUs (AMD EPYC).", "Together these used 8.0 vCPU-hours."]}}